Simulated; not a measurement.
{"formula": "Bi2Te2BrCl", "space_group": "P3m1", "property": "relaxed structure and formation energy", "method": {"name": "r²SCAN+rVV10", "program": "dft", "known_error": "On layered crystals in our tests, it missed measured formation enthalpies by 0.08 eV per atom and volumes by 1.9% on average. Its competing phases and elements may have used any of our builds. Put on one zero, their energies agreed within 0.13 meV per atom in nine of ten, but about one magnetic run in fifty ended in another state."}, "notes": ["A learned potential took the relaxation's first steps, and DFT finished it. No distortion of lower symmetry was looked for, except any that an order of spins or orbitals brings, so the crystal may be unstable against one.", "The values with spin–orbit coupling rest on a further run, with no atom moved. All the others leave it out. In our tests on four compounds of Pb, formation energies lay 0.12 eV per atom below measured enthalpies on average without the coupling, and 0.03 below with it.", "The hull is built from a list of measured and predicted phases of these elements, in the same method. Most of those were relaxed by a learned potential and then loosely by DFT, which in a few left the potential's cell as it was.", "Without spin–orbit coupling, which lowers free atoms of Tl, Pb, Bi and Po, the cohesive energy is too high.", "A label such as Bi1 counts that element's sites, in the structure's order.", "Our list of phases has no other structure of this formula, so none was compared.", "Its two gaps alone don't show whether spin–orbit coupling has inverted the bands.", "Without spin–orbit coupling, the gap in r²SCAN+rVV10 of a compound of Pb, Bi or Po can be far wider than the real one, as it is in PbTe and Bi₂Te₃.", "With spin–orbit coupling a gap in r²SCAN+rVV10 is usually too narrow, unless the bands are inverted, so it needn't be nearer the real one than the gap without."], "structure": {"cell": {"a": 4.269, "c": 12.949}, "sites": [["Bi", "1a", 0, 0, 0], ["Bi", "1b", "1/3", "2/3", 0.486], ["Te", "1a", 0, 0, 0.3516], ["Te", "1b", "1/3", "2/3", 0.8655], ["Br", "1c", "2/3", "1/3", 0.6312], ["Cl", "1c", "2/3", "1/3", 0.1282]], "relaxed_in": "r²SCAN+rVV10", "before_relaxation": {"source": "a calculated one from the Open Quantum Materials Database", "space_group": "P3m1", "cell": {"a": 4.315, "c": 13.583}, "sites": [["Bi", "1a", 0, 0, 0], ["Bi", "1b", "1/3", "2/3", 0.4932], ["Te", "1a", 0, 0, 0.3634], ["Te", "1b", "1/3", "2/3", 0.8701], ["Br", "1c", "2/3", "1/3", 0.6322], ["Cl", "1c", "2/3", "1/3", 0.123]]}}, "values": {"formation_energy_eV_per_atom": -0.633, "energy_above_hull_meV_per_atom": 0, "cohesive_energy_eV_per_atom": 2.78, "band_gap_eV": 1.44, "gap_is_direct": false, "least_direct_gap_eV": 1.46, "density_g_per_cm3": 6.41, "volume_Å3_per_atom": 34.07, "magnetic_order": "none", "formation_energy_with_spin_orbit_eV_per_atom": -0.557, "band_gap_with_spin_orbit_eV": 0.53, "least_direct_gap_with_spin_orbit_eV": 0.56, "dimensions_of_bonding": 2, "is_polar": true, "nearest_neighbours_Å": {"Bi–Cl": 2.97, "Bi–Te": 3.02, "Bi–Br": 3.1}, "neighbours": {"Bi1": "3 Cl at 2.97 Å and 3 Te at 3.02 Å", "Bi2": "3 Te at 3.02 Å and 3 Br at 3.10 Å [BiTe₃Br₃ octahedron]", "Te1": "3 Bi at 3.02 Å", "Te2": "3 Bi at 3.02 Å", "Br": "3 Bi at 3.10 Å", "Cl": "3 Bi at 2.97 Å"}, "lowest_mixture_of_other_formulas": [{"formula": "BiTeBr", "space_group": "P3m1", "share_of_atoms": 0.5, "formation_energy_eV_per_atom": -0.548, "structure_is_from": "the Materials Project"}, {"formula": "BiTeCl", "space_group": "P6_3mc", "share_of_atoms": 0.5, "formation_energy_eV_per_atom": -0.718, "structure_is_from": "the Materials Project"}], "energy_above_that_mixture_meV_per_atom": 0}, "notes_on_the_results": {"notes": ["Through its 3 Te and 3 Cl, Bi1 shares edges with 6 Bi. Through its 3 Te and 3 Br, Bi2 shares edges with 6 Bi.", "The strongest bonds, judged by their lengths, form layers, and the shortest contact between those is Te–Cl at 3.80 Å.", "The formation energy is relative to rhombohedral Bi, trigonal Te, solid Br₂ and Cl₂ molecules.", "The relaxed crystal is itself among the listed phases, one from OQMD.", "No moments survive from a start with parallel spins.", "The band gap is indirect, from a point near k = (0.04, 0.02, 0) to Γ. At their nearest, the two edges' k-points lie 0.09 Å⁻¹ apart. The least direct gap lies at Γ. Here k is in the reciprocal axes of the conventional cell."]}, "run_times": {"relaxation_and_ground_state": ["The learned potential PET-MAD, first guess at the structure, which DFT may not use (6 atoms): 14 s on 4 vCPUs (Intel Xeon).", "r²SCAN+rVV10 single point, 2 runs (6 atoms): 6 s (36 k-points) and 13 s (54 k-points, spin-polarised) on 4 vCPUs.", "r²SCAN+rVV10 relaxation (6 atoms, 54 k-points, 7 steps): 20 s on 4 vCPUs (Intel Xeon).", "r²SCAN+rVV10 relaxation (6 atoms, 225 k-points, 5 steps): 10 s on 16 vCPUs (Intel Xeon).", "r²SCAN+rVV10 single point with band energies, 4 runs (6 atoms, 54 k-points): from 6 s (bands at 4 k-points) to 29 s (bands at 57 k-points) on 4 vCPUs, summing to 54 s.", "r²SCAN+rVV10+SOC single point with band energies (6 atoms, 36 k-points, bands at 10 k-points): 17 s on 4 vCPUs (AMD EPYC).", "r²SCAN+rVV10+SOC single point with band energies (6 atoms, 36 k-points, with a search for the band edges over many further k-points): 7 s on 16 vCPUs (AMD EPYC).", "Together these used 13 vCPU-minutes."]}}